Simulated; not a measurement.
{"formula": "Cs4Ge3Br10", "space_group": "I4/mmm", "property": "refractive index and optical absorption", "method": {"name": "r²SCAN+rVV10 by independent particles, moved to HSE06's gap, without excitons, local fields, phonons or spin–orbit coupling", "program": "dft", "known_error": "In our tests on 54 crystals with direct gaps over 1.2 eV, it missed the refractive index measured below the gap by 3% on average, while Abbe numbers were about a quarter too high, and absorption near the edge was often only half the measured."}, "notes": ["The onsets share the error of HSE06's gap. In our tests on 31 oxides and halides of Zn, Cd, Ga, In, Ge, Sn or Sb, HSE06's gap was nearly always narrower than the measured one, by 0.55 eV on average.", "Coordinates of k are in the reciprocal axes of the conventional cell."], "caution": "Some of these results are doubtful; see the notes after them.", "structure": {"cell": {"a": 5.488, "c": 39.646}, "sites": [["Cs", "4e", 0, 0, 0.2999], ["Cs", "4e", 0, 0, 0.4322], ["Ge", "2a", 0, 0, 0], ["Ge", "4e", 0, 0, 0.1405], ["Br", "4c", 0, 0.5, 0], ["Br", "4e", 0, 0, 0.0694], ["Br", "4e", 0, 0, 0.2096], ["Br", "8g", 0, 0.5, 0.138]], "relaxed_in": "r²SCAN+rVV10", "starting_structure": "a calculated one from the Alexandria database"}, "values": {"refractive_index_at_long_wavelengths": 2.4, "electronic_permittivity": 5.75, "refractive_index_at_589_nm": 2.66, "refractive_index_at_589_nm_by_polarisation": {"across c": 2.73, "along c": 2.53}, "birefringence_at_long_wavelengths": 0.249, "birefringence_at_589_nm": 0.195, "abbe_number": null, "onset_of_direct_absorption_at_1_per_μm_eV": 1.26, "onset_above_band_gap_eV": 0.0, "onset_of_direct_absorption_at_10_per_μm_eV": 2.13, "direct_absorption_at_589_nm_per_μm": 9.9, "efficiency_of_an_ideal_solar_cell_0.5_μm_thick_by_direct_absorption_percent": 32.5}, "ground_state": {"method": "r²SCAN+rVV10", "program": "dft", "energy_above_hull_meV_per_atom": 8, "magnetic_order": "none"}, "notes_on_the_results": {"notes": ["Every transition is moved up by 0.34 eV, which makes the least direct gap 1.26 eV, as in HSE06. That is also its band gap.", "The transition across r²SCAN+rVV10's least direct gap, at the zone-boundary point k = (0.5, 0.5, 0), is allowed: its Kane energy 2|p|²/m is 3.47 eV, as a mean over polarisations (5.2 across c and 0.00 along c). Another strong transition lies only 0.03 eV higher, and isn't counted.", "Some polarisation reaches 1 per μm at 1.26 eV, and at 1.94 eV all of them do, a spread of 0.68 eV. By axis, it is first reached at 1.26 eV across c and 1.94 eV along c.", "Up to 8 eV, the mean ε₂, smoothed by 0.1 eV, has a peak of 5.3 at 3.3 eV.", "Light of 589 nm lies above the direct gap, so the index there is the real part of a complex one, which we haven't tested and which can change fast with the wavelength. The mean index doesn't rise from 656 nm to 486, where it is 2.79 and 2.66, so it has no Abbe number.", "Sunlight (AM1.5G) offers 37.1 mA/cm² above the band gap of 1.26 eV, of which a film 500 nm thick on a mirror, with no reflection at its front, absorbs 36.6. With only the radiative loss of a perfect absorber with that gap, a film's efficiency would be 32.5%.", "Spin–orbit coupling, which is left out, narrows the band gap by 0.08 eV, and may move the onsets by as much.", "The remaining notes are on the crystal's structure and ground state.", "At its size, the gap in r²SCAN+rVV10 is typically 20 to 40% too narrow, by our tests, and can be under half the real one."]}, "run_times": {"this_property": ["HSE06 single point with band energies (17 atoms, 25 k-points, bands at 2 k-points): 15 s on 16 vCPUs (AMD EPYC).", "r²SCAN+rVV10 single point with independent-particle optics (17 atoms, 25 k-points, 176 bands, k·p interpolation between the k-points): 88 s on 4 vCPUs (Intel Xeon).", "r²SCAN+rVV10 single point with independent-particle optics (17 atoms, 25 k-points, 1 k-point for the optics, 29 empty bands): 55 s on 4 vCPUs (Intel Xeon).", "Together these used 14 vCPU-minutes."]}}